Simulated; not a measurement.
{"formula": "PbV(OH)2F3", "space_group": "P-1", "property": "orbital make-up of the electronic states", "method": {"name": "r²SCAN+U+rVV10 (U = 1 eV on V), with Löwdin's projections of the states", "program": "our DFT code", "known_error": "In our tests on eleven compounds of Cr to Ni, VASP's U, which acts on other orbitals than our DFT code's, gave the d states 1 to 9 points more of the valence edge, in one made the lowest empty state another band's, and moved the d states' centre up by up to 0.4 eV and the anion's p down by up to 0.6 in the five where those were compared, while another choice of orbitals often changes a share by 10 to 60% of itself."}, "notes": ["Our DFT code projects the states on free atoms' orbitals, made orthogonal by Löwdin's method, and our own script averages over energy, so counts and shares are approximate.", "A shell's centre is the mean energy of the middle 80% of its filled states, over all its element's atoms, and its marks are the means around their 10% and 90% points. Its count includes its share of the bonds, so a formally empty shell has one too.", "What a shell has below the lowest energy that is counted, as in the 2s bands of N, O and F, is left out, so its count can be short.", "Energies are from the valence-band top, and states are counted down to −12 eV, or −17 for Pb 6s. A shell may have gaps between its marks, so its centre is a mean and needn't be a level. Weight in a distant band can pull a mark far out, and the centre too.", "The U lowers the filled states of the shell that it acts on and raises the empty ones, so these figures depend on its size.", "The shares of the highest filled and the lowest empty state are means over any states that are degenerate with them. Those within 0.3 eV can differ, since a flatter band nearby can outweigh that state.", "The rest of the states lies in shells that aren't named, such as most elements' outer s, or in no orbital, as between the atoms. Most metals' empty p shells aren't projected on, so their neighbours' counts and shares take in part of that weight.", "These states are calculated without spin–orbit coupling, which would split Pb 6p.", "The remaining notes are on the crystal's structure and ground state.", "In our tests on five chlorides and bromides, the gap in r²SCAN with a U was up to 1.5 eV too narrow. We have tested no fluoride, whose gap may be several eV too narrow.", "r²SCAN+U+rVV10 can choose the wrong magnetic order, or give one to a crystal that really has none."], "caution": "The crystal's structure or ground state is in some doubt; see the notes after the results.", "structure": {"cell": {"a": 5.132, "b": 6.24, "c": 6.988, "alpha": 74.61, "beta": 88.07, "gamma": 72.08}, "sites": [["Pb", "2i", 0.2063, 0.1839, 0.1877], ["V", "2i", 0.161, 0.3092, 0.6739], ["O", "2i", 0.1065, 0.6473, 0.5562], ["O", "2i", 0.1024, 0.6063, 0.1252], ["H", "2i", 0.2742, 0.6934, 0.5421], ["H", "2i", 0.2744, 0.6445, 0.1256], ["F", "2i", 0.2021, 0.9827, 0.7807], ["F", "2i", 0.4459, 0.278, 0.8739], ["F", "2i", 0.4427, 0.2375, 0.4889]], "relaxed_in": "r²SCAN+U+rVV10 (U = 1 eV on V)", "starting_structure": "a calculated one from the Open Quantum Materials Database"}, "values": {"filled_shells": {"Pb 6s": {"electrons_per_atom": 1.9, "centre_eV": -6.34, "lower_mark_eV": -8.6, "upper_mark_eV": -2.2}, "Pb 6p": {"electrons_per_atom": 0.8, "centre_eV": -4.79, "lower_mark_eV": -6.7, "upper_mark_eV": -2.3}, "V 3d": {"electrons_per_atom": 3.0, "centre_eV": -2.19, "lower_mark_eV": -6.3, "upper_mark_eV": -0.1}, "O 2p": {"electrons_per_atom": 5.0, "centre_eV": -4.64, "lower_mark_eV": -8.0, "upper_mark_eV": -2.7}, "H 1s": {"electrons_per_atom": 0.3, "centre_eV": -7.59, "lower_mark_eV": -8.6, "upper_mark_eV": -5.7}, "F 2p": {"electrons_per_atom": 5.6, "centre_eV": -4.78, "lower_mark_eV": -6.3, "upper_mark_eV": -3.4}}, "shares_within_0.3_eV_of_the_valence_band_top_percent": {"V 3d": 82, "F 2p": 9, "O 2p": 6, "Pb 6p": 1, "H 1s": 1, "the rest": 1}, "shares_within_0.3_eV_of_the_conduction_band_bottom_percent": {"V 3d": 86, "F 2p": 6, "O 2p": 5, "Pb 6p": 2, "the rest": 1}, "shares_of_the_highest_filled_state_percent": {"V 3d": 75, "F 2p": 12, "O 2p": 9, "Pb 6s": 1, "Pb 6p": 1, "the rest": 1}, "shares_of_the_lowest_empty_state_percent": {"V 3d": 87, "F 2p": 5, "O 2p": 4, "Pb 6p": 3, "the rest": 1}}, "ground_state": {"method": "r²SCAN+U+rVV10", "program": "our DFT code", "energy_above_hull_meV_per_atom": 4, "magnetic_order": "antiferromagnetic"}, "notes_on_the_results": {"notes": ["The remaining notes are on the crystal's structure and ground state.", "The electrons with a U may settle in several states, and this is the lowest that a search found in this cell."]}, "run_times": {"this_property": ["Our DFT code, r²SCAN+U+rVV10 single point with density of states (36 atoms, 60 k-points, 540-point k-mesh for the density of states, spin-polarised): 98 s on 16 vCPUs (AMD EPYC)."]}}